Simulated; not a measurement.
{"formula": "Zn3Sn2O7", "space_group": "Cmc2_1", "property": "lattice thermal conductivity", "of": {"temperature_K": 300}, "method": {"name": "the phonons' Boltzmann equation with three-phonon, four-phonon and isotope scattering, and wave-like tunnelling between branches, on forces from r²SCAN", "program": "The DFT code, phono3py 4.13 and FourPhonon 1.3, with our own scripts for the force constants", "known_error": "In our test of r²SCAN near 300 K on 44 crystals that are bonded in three dimensions, it lay typically 13% above single crystals' measured values and 50% above polycrystals', and one in ten was off by a factor of 2."}, "notes": ["The crystal is taken as perfectly ordered, and any mixing of its elements on one kind of site, as in a solid solution, would usually lower the conductivity, and greatly if their masses differ widely.", "The conductivity is a mean over directions, for the perfect lattice as it is at 0 K, whether or not that survives to this temperature.", "The force constants were fitted to the forces in 70 randomly displaced supercells, with Born charges found by perturbation theory with r²SCAN.", "The strongest bonds set the cubic forces' share, which says little of a loosely held atom.", "The carriers' medians are weighted by the heat that each mode carries, and that of the free path needn't be the product of the other two. These medians follow whichever modes still carry the heat, so more scattering can raise them.", "Branches are counted from the lowest at each wavevector.", "The phonons' mesh has 294 wavevectors, and a listed mode's share of the heat is that of all its equivalent wavevectors together. The modes nearest Γ also stand for the longer waves that the mesh misses, so their shares, and those of the lowest frequencies, depend on the mesh.", "Tunnelling between branches is in the conductivity, and is left out of the shares of the heat and of the medians.", "An element's sites are numbered in the order in which the structure lists them.", "Wavevectors q are in the reciprocal axes of the conventional cell.", "The values leave out spin–orbit coupling.", "The remaining notes are on the crystal's structure and ground state.", "The gap of an oxide of Zn, Cd, In or tetravalent Sn in r²SCAN is often half the real one."], "values": {"conductivity_W_per_m_K": 5.9, "conductivity_by_axis_W_per_m_K": {"a": 5.6, "b": 6.2, "c": 5.9}, "isotopically_pure_conductivity_W_per_m_K": 6.0, "conductivity_in_100_nm_grains_W_per_m_K": 3.6, "conductivity_by_axis_within_one_100_nm_grain_W_per_m_K": {"a": 3.0, "b": 3.9, "c": 4.1}, "frequency_below_which_heat_is_carried_in_100_nm_grains_cm-1": {"50%": 72, "90%": 223}, "percent_of_heat_by_the_lowest_three_branches_in_100_nm_grains": 51, "lattice_thermal_diffusivity_mm2_per_s": 2.0, "isochoric_heat_capacity_MJ_per_m3_K": 2.92, "heat_carriers": {"median_free_path_nm": 83, "median_speed_km_per_s": 3.1, "median_lifetime_ps": 22, "percent_of_heat_capacity_that_carries_half_the_heat": 0.35}, "frequency_below_which_heat_is_carried_cm-1": {"50%": 57, "90%": 169}, "percent_of_heat_by_frequency_cm-1": {"0 to 25": 9, "25 to 50": 34, "50 to 75": 28, "75 to 100": 8, "100 to 125": 4, "125 to 150": 4, "150 to 175": 4, "175 to 200": 2, "200 to 225": 1, "225 to 250": 1, "over 250": 4}, "percent_of_heat_by_branch": {"1": 20, "2": 33, "3": 11, "4": 13, "5": 1, "6": 1, "7 to 72": 20}, "modes_that_carry_the_most_heat": [{"branch": 2, "at": "q = (1/3, 0, 0)", "equivalent_wavevectors": 2, "frequency_cm-1": 21, "speed_km_per_s": 3.5, "lifetime_ps": 190, "percent_of_heat": 5.6}, {"branch": 4, "at": "q = (1/3, 1/7, 0)", "equivalent_wavevectors": 4, "frequency_cm-1": 67, "speed_km_per_s": 5.6, "lifetime_ps": 23, "percent_of_heat": 4.7}, {"branch": 4, "at": "q = (0, 1/7, 0)", "equivalent_wavevectors": 2, "frequency_cm-1": 56, "speed_km_per_s": 5.9, "lifetime_ps": 28, "percent_of_heat": 4.1}, {"branch": 3, "at": "q = (0, 0, 1/7)", "equivalent_wavevectors": 2, "frequency_cm-1": 62, "speed_km_per_s": 6.6, "lifetime_ps": 21, "percent_of_heat": 3.9}, {"branch": 2, "at": "q = (1/3, 1/7, 1/7)", "equivalent_wavevectors": 8, "frequency_cm-1": 48, "speed_km_per_s": 3.1, "lifetime_ps": 32, "percent_of_heat": 3.6}, {"branch": 3, "at": "q = (1/3, 0, 0)", "equivalent_wavevectors": 2, "frequency_cm-1": 37, "speed_km_per_s": 6.2, "lifetime_ps": 39, "percent_of_heat": 3.5}, {"branch": 1, "at": "q = (1/3, 0, 0)", "equivalent_wavevectors": 2, "frequency_cm-1": 19, "speed_km_per_s": 3.1, "lifetime_ps": 140, "percent_of_heat": 3.1}, {"branch": 2, "at": "q = (0, 1/7, 1/7)", "equivalent_wavevectors": 4, "frequency_cm-1": 44, "speed_km_per_s": 3.2, "lifetime_ps": 41, "percent_of_heat": 2.8}], "heat_capacity_weighted_anharmonic_linewidth_percent_of_frequency": 2.1, "cubic_forces_at_classical_thermal_displacements_percent_of_harmonic": 16, "four_phonon_percent_of_heat_carrying_phonons_scattering": 11, "tunnelling_percent_of_conductivity": 10}, "structure": {"cell": {"a": 18.785, "b": 5.327, "c": 5.312}, "sites": [["Zn", "4a", 0, 0.2465, 0], ["Zn", "8b", 0.2045, 0.2764, 0.0667], ["Sn", "8b", 0.1038, 0.2473, 0.5294], ["O", "4a", 0, 0.1204, 0.6242], ["O", "8b", 0.0745, 0.4185, 0.2014], ["O", "8b", 0.1358, 0.0826, 0.8558], ["O", "8b", 0.2056, 0.3692, 0.4386]], "relaxed_in": "r²SCAN", "starting_structure": "a calculated one from the Alexandria database"}, "ground_state": {"method": "r²SCAN", "program": "dft", "energy_above_hull_meV_per_atom": 55, "magnetic_order": "none"}, "notes_on_the_results": {"notes": ["The conductivity would be 12% higher without four-phonon scattering, and unchanged in the relaxation-time approximation.", "Our own correction for the longest sound waves, which phono3py's mesh samples poorly, gives 16% of the conductivity.", "The grains' walls are taken to scatter every phonon. The conductivity in grains includes 0.61 W/(m K) of tunnelling, which was calculated again with the walls' scattering added to the modes' widths. The values by axis within one grain include tunnelling.", "Tunnelling isn't calculated again for the mean values without four-phonon scattering and with one isotope of each element, but is held at 0.61 W/(m K).", "By the fitted force constants, the lowest optical mode at Γ is 25 cm⁻¹, with 55% of its kinetic energy on O (28% on O2 and 25% on O3), 29% on Sn and 16% on Zn (10% on Zn2); and the lowest mode of the waves that double the cell, at the zone-boundary point q = (1, 0, 0), is 51 cm⁻¹, moving the atoms mostly along c, with 52% of its kinetic energy on Sn, 27% on Zn (18% on Zn1) and 21% on O. Under 40 cm⁻¹ the fit can be off by tens of cm⁻¹, and can hide a weak instability. A mode can be low because its atoms are heavy, so these shares needn't show which atom is held most loosely.", "A separate calculation of its harmonic spectrum, by frozen waves, found no imaginary mode at its own wavevectors."]}, "run_times": {"this_property": ["Drawing of randomly displaced supercells: 3 s on 4 vCPUs (AMD EPYC).", "r²SCAN single point, 74 runs: from 8 s (72 atoms, 6 k-points) to 37 s (120 atoms, 12 k-points) on 16 vCPUs (AMD EPYC), summing to 26 min.", "r²SCAN DFPT permittivity and Born charges with their ground state (24 atoms, 75 k-points, further k-points of its own for the field's response): 4.2 min on 4 vCPUs (AMD EPYC).", "phono3py and FourPhonon, phonon Boltzmann transport with three-phonon scattering and randomly sampled four-phonon processes, after a fit of force constants to given forces (24 atoms, 294 three-phonon q-points): 8.5 min on 16 vCPUs (AMD EPYC).", "Together these used 9.4 vCPU-hours."]}}